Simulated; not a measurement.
{"formula": "NaCl", "space_group": "Pm-3m", "property": "relaxed structure and formation energy", "method": {"name": "r²SCAN", "program": "dft", "known_error": "On oxides and halides in our tests, it missed measured formation enthalpies by 0.07 eV per atom and volumes by 1% on average. Its competing phases and elements may have used any of our builds. Put on one zero, their energies agreed within 0.13 meV per atom in nine of ten, but about one magnetic run in fifty ended in another state."}, "notes": ["A learned potential took the relaxation's first steps, and DFT finished it. No distortion of lower symmetry was looked for, except any that an order of spins or orbitals brings, so the crystal may be unstable against one.", "The hull is built from a list of measured and predicted phases of these elements, in the same method. Most of those were relaxed by a learned potential and then loosely by DFT, which in a few left the potential's cell as it was.", "The formation energy is relative to bcc Na and Cl₂ molecules.", "A real form can lie above another if it is made at high pressure or temperature. DFT can also misrank two forms, as r²SCAN puts rutile above anatase, and hcp Co above bcc.", "The gap of a halide in r²SCAN is typically 25 to 35% too narrow, by our tests."], "values": {"formation_energy_eV_per_atom": -1.938, "energy_above_hull_meV_per_atom": 160, "cohesive_energy_eV_per_atom": 3.13, "band_gap_eV": 4.91, "gap_is_direct": false, "least_direct_gap_eV": 5.45, "density_g_per_cm3": 2.34, "volume_Å3_per_atom": 20.73, "magnetic_order": "none", "dimensions_of_bonding": 3, "is_polar": false, "nearest_neighbours_Å": {"Na–Cl": 3.0}, "neighbours": {"Na": "8 Cl at 3.00 Å [NaCl₈ cube]", "Cl": "8 Na at 3.00 Å"}, "shortest_distances_of_other_pairs_Å": {"Na–Na": 3.46}, "lowest_mixture_of_other_formulas": [{"formula": "Na4Cl3", "space_group": "R-3m", "share_of_atoms": 0.778, "formation_energy_eV_per_atom": -1.751, "structure_is_from": "Alexandria"}, {"formula": "NaCl3", "space_group": "R-3m", "share_of_atoms": 0.222, "formation_energy_eV_per_atom": -1.043, "structure_is_from": "OQMD"}], "energy_above_that_mixture_meV_per_atom": -345}, "measured": ["Measured on NaCl (Fm-3m): band gap 8.6 eV (298 K).", "Measured on NaCl (NaCl structure, Fm-3m): band gap 8.6 eV.", "Measured on NaCl (Fm-3m): band gap 9.1 eV.", "Measured on NaCl (rock-salt, Fm-3m): band gap 8.5 eV (approximate).", "Measured on NaCl (Fm-3m): band gap 8.5 eV.", "Measured on NaCl (rock-salt, Fm-3m): cohesive energy 3.4 eV per atom.", "Measured on NaCl (Fm-3m): cohesive energy 640 kJ/mol (enthalpy of atomization).", "Measured on NaCl (rock-salt, Fm-3m): cohesive energy 3.2 eV per atom (relative to neutral atoms, per NaCl formula unit).", "Measured on NaCl (halite, Fm-3m): density 2.16 g/cm³ (298 K).", "Measured on NaCl (face-centred cubic, Fm-3m): density 2.16 g/cm³.", "Measured on NaCl (halite, Fm-3m): density 2.165 g/cm³ (298 K).", "Measured on NaCl (rock salt (B1), Fm-3m): formation enthalpy -410.9 kJ/mol (298 K).", "Measured on NaCl (phase not stated): formation enthalpy -411 kJ/mol (standard enthalpy).", "Measured on NaCl (phase not stated): formation enthalpy -411 kJ/mol, or -2.13 eV/atom (from Born-Haber cycle sum).", "Measured on NaCl (Fm-3m): volume 21.99 Å³/atom (293 K, diffraction).", "Measured on NaCl (Fm-3m): volume 22.43 Å³/atom (298 K, diffraction).", "Measured on NaCl (Fm-3m): volume 22.19 Å³/atom (diffraction)."], "structure": {"cell": {"a": 3.461}, "sites": [["Na", "1a", 0, 0, 0], ["Cl", "1b", 0.5, 0.5, 0.5]], "relaxed_in": "r²SCAN", "before_relaxation": {"source": "a calculated one from the Materials Project", "space_group": "Pm-3m", "cell": {"a": 3.502}, "sites": [["Na", "1a", 0, 0, 0], ["Cl", "1b", 0.5, 0.5, 0.5]]}}, "notes_on_the_results": {"notes": ["Through its 8 Cl, Na shares faces with 6 Na, edges with 12 Na, and corners with 8 Na.", "The crystal lies 160 meV per atom above another structure of this formula, a measured one (COD 4300180) in space group Fm-3m. That structure has a formation energy of −2.098 eV per atom and 21.9 Å³ per atom, and is listed with 2 atoms in its primitive cell. On its own mesh of k-points, that structure's gap is 6.0 eV in r²SCAN.", "The relaxed crystal is itself among the listed phases, one from the Materials Project, and the Materials Project or the COD lists a sample in its space group.", "No moments survive from a start with parallel spins.", "The band gap is indirect, from M to Γ. The least direct gap lies at Γ."]}, "run_times": {"relaxation_and_ground_state": ["r²SCAN single point, 2 runs (2 atoms): 6 s (11×11×11 k-mesh) and 7 s (256 k-points, spin-polarised) on 4 vCPUs (Intel Xeon).", "r²SCAN relaxation (2 atoms, 256 k-points, 4 steps): 10 s on 4 vCPUs (Intel Xeon).", "r²SCAN single point with band energies, 2 runs (2 atoms, 256 k-points): 6 s (bands at 69 k-points) and 6 s (bands at 6 k-points) on 4 vCPUs (Intel Xeon).", "Together these used 2.3 vCPU-minutes."]}}